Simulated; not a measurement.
{"formula": "YMg2Au8", "space_group": "C2/m", "property": "electric field gradients and quadrupole couplings", "method": {"name": "r²SCAN", "program": "dft", "known_error": "These runs use's own PAW data, which differ from the ground state's."}, "notes": ["The gradients are for atoms at rest. Vzz is the tensor's principal value of largest size. A coupling is the size of eQVzz/h, for the isotope's tabulated quadrupole moment Q (Stone, IAEA, INDC(NDS)-0833, 2021). A site's number counts its element's sites in the structure's order.", "Spin–orbit coupling is left out, which can move the gradients at and beside Au. In our tests it moved some heavy elements' by next to nothing, and Bi's in Bi₂Se₃ by over half."], "caution": "Some of these results are doubtful; see the notes after them.", "values": {"sites": {"Y": {"Vzz_1e21_V_per_m2": -1.08, "asymmetry": 0.83}, "Mg": {"Vzz_1e21_V_per_m2": 0.53, "asymmetry": 0.46, "isotope": "25Mg", "quadrupole_coupling_size_MHz": 2.56, "highest_NQR_line_MHz": 0.739}, "Au1": {"Vzz_1e21_V_per_m2": 10.4, "asymmetry": 0.77, "Vzz_axis": "at 50° to its shortest bond (to Mg)", "isotope": "197Au", "quadrupole_coupling_size_MHz": 137, "highest_NQR_line_MHz": 75.3}, "Au2": {"Vzz_1e21_V_per_m2": -4.28, "asymmetry": 0.6, "Vzz_axis": "towards a neighbouring Mg", "isotope": "197Au", "quadrupole_coupling_size_MHz": 56.7, "highest_NQR_line_MHz": 30.0}, "Au3": {"Vzz_1e21_V_per_m2": 15.8, "asymmetry": 0.65, "Vzz_axis": "at 50° to its shortest bond (to Mg)", "isotope": "197Au", "quadrupole_coupling_size_MHz": 209, "highest_NQR_line_MHz": 111}, "Au4": {"Vzz_1e21_V_per_m2": -5.59, "asymmetry": 0.3, "Vzz_axis": "at 41° to its shortest bond (to Mg)", "isotope": "197Au", "quadrupole_coupling_size_MHz": 73.9, "highest_NQR_line_MHz": 37.5}}}, "structure": {"cell": {"a": 14.993, "b": 4.147, "c": 6.729, "beta": 106.31}, "sites": [["Y", "2a", 0, 0, 0], ["Mg", "4i", 0.277, 0, 0.3424], ["Au", "4i", 0.1056, 0, 0.4613], ["Au", "4i", 0.1819, 0, 0.9091], ["Au", "4i", 0.3561, 0, 0.7974], ["Au", "4i", 0.4565, 0, 0.2811]], "relaxed_in": "r²SCAN", "starting_structure": "a calculated one from the Alexandria database"}, "ground_state": {"method": "r²SCAN", "program": "dft", "energy_above_hull_meV_per_atom": 29, "magnetic_order": "none"}, "notes_on_the_results": {"notes": ["At Au2, a coarser mesh of k-points changes the gradient by 8%.", "By Löwdin's projections in the DFT code, Au1's d orbitals hold 9.77 electrons, and dxy + dx²−y² − (dxz + dyz)/2 − dz² is −0.01, with z along the axis of Vzz; Au3's d orbitals hold 9.74 electrons, and dxy + dx²−y² − (dxz + dyz)/2 − dz² is 0.00, with z along the axis of Vzz; Au4's d orbitals hold 9.72 electrons, and dxy + dx²−y² − (dxz + dyz)/2 − dz² is −0.02, with z along the axis of Vzz. These counts move charge from anions to cations, so they compare only between sites with like neighbours, and to about 0.03 electron. A positive imbalance makes Vzz more positive, but uneven p orbitals, which aren't counted, often outweigh it.", "The gradient at Au1, Au2, Au3 and Au4 is less sure than the known error says. Those of linear gold(I) were 11 to 38% too small, and those of square-planar gold(III) up to 1.9 mm/s off, most of all where the measured one is near zero.", "At Y and Mg, a coarser mesh of k-points may change the gradient by up to a quarter, or by 0.04 × 10²¹ V/m² where it is small.", "Where the asymmetry is near 1, Vzz's sign and axis say little."]}, "run_times": {"this_property": ["r²SCAN single point with electric field gradients (11 atoms, 1,024 k-points): 48 s on 16 vCPUs (Intel Xeon).", "r²SCAN single point with electric field gradients on a coarser k-mesh as a check (11 atoms, 450 k-points): 1.7 min on 4 vCPUs (Intel Xeon).", "r²SCAN single point (11 atoms, 450 k-points): 24 s on 16 vCPUs (AMD EPYC).", "Together these used 26 vCPU-minutes."]}}